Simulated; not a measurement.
{"series": "A metal's adatom takes a ligand from the terrace and desorbs (the metal and its face: Ru on Ru(10-10); the atoms of that element that it already has: 0; its other ligands, which are O atoms: 1; the atoms of that element on the cell's terrace: 1)", "what_changes": "the element that it takes", "about": "These values are gathered from the members' own records, and the series may have further members that aren't given here. A pair of members is compared in the methods that have both. The methods disagree on it if two put it in opposite orders, each by more than any stated margin, and it's otherwise too close to tell if one is within that margin. Signs are counted likewise. A percentage is null where the mean size is within the margin. Agreement between methods doesn't show that they're right.", "quantities": [{"quantity": "the barrier to the ligand's uptake, from the lowest earlier minimum, in eV", "methods_and_checks": ["Plane-wave PAW DFT on slabs in the DFT code, with no zero-point terms. A learned potential proposed the structures, r²SCAN+rVV10 converged them, and any other method is a single point on those. This sort of step hasn't been checked against measurements. In a related check of 14 measured bonds of H, O, Cl and I atoms to metals, r²SCAN+rVV10 overbound by a mean 12% (28% in the four with a halogen), where RPBE erred by 5%. The methods' agreement is therefore also counted without them. Each member's path starts from just one arrangement. So a difference of several tenths of an eV, or as much as a barrier itself, may only reflect the side from which the ligand comes, or a missed path."], "members": [{"member": "F", "note": "Its own record lists a doubt. Its path ends 0.73 eV above the lowest adsorbed product found.", "r²SCAN+rVV10": 0.34, "rev-vdW-DF2": 0.42, "RPBE": 0.4}, {"member": "Cl", "note": "Its own record lists a doubt. The barrier's saddle is that of the approach across the terrace, with the new bond's atoms still 3.3 Å apart. Its path ends 0.39 eV above the lowest adsorbed product found.", "r²SCAN+rVV10": 0.44, "rev-vdW-DF2": 0.45, "RPBE": 0.41}], "agreement": {"margin": 0.03, "rev-vdW-DF2 against r²SCAN+rVV10": {"on_each_member's_sign": {"agree": 2, "disagree": 0}, "on_each_pair's_order": {"agree": 0, "disagree": 0, "too_close_to_tell": 1}, "mean_difference": 0.045, "mean_absolute_difference_as_percent_of_the_mean_size": 11.5, "mean_absolute_difference_in_changes_between_members_as_percent_of_their_mean_size": 70.0}, "RPBE against r²SCAN+rVV10": {"on_each_member's_sign": {"agree": 2, "disagree": 0}, "on_each_pair's_order": {"agree": 0, "disagree": 0, "too_close_to_tell": 1}, "mean_difference": 0.015, "mean_absolute_difference_as_percent_of_the_mean_size": 11.5, "mean_absolute_difference_in_changes_between_members_as_percent_of_their_mean_size": 90.0}}}, {"quantity": "the reaction energy of the ligand's uptake, to the lowest adsorbed product found, in eV", "methods_and_checks": ["Plane-wave PAW DFT on slabs in the DFT code, with no zero-point terms. A learned potential proposed the structures, r²SCAN+rVV10 converged them, and any other method is a single point on those. This sort of step hasn't been checked against measurements. In a related check of 14 measured bonds of H, O, Cl and I atoms to metals, r²SCAN+rVV10 overbound by a mean 12% (28% in the four with a halogen), where RPBE erred by 5%. The methods' agreement is therefore also counted without them."], "members": [{"member": "F", "note": "Its own record lists a doubt.", "r²SCAN+rVV10": -0.39, "rev-vdW-DF2": -0.36, "RPBE": -0.32}, {"member": "Cl", "note": "Its own record lists a doubt.", "r²SCAN+rVV10": -0.43, "rev-vdW-DF2": -0.4, "RPBE": -0.32}], "agreement": {"margin": 0.03, "all methods but RPBE": {"on_each_member's_sign": {"agree": 2, "disagree": 0}, "on_each_pair's_order": {"agree": 1, "disagree": 0}}, "all methods": {"on_each_member's_sign": {"agree": 2, "disagree": 0}, "on_each_pair's_order": {"agree": 0, "disagree": 0, "too_close_to_tell": 1}}, "rev-vdW-DF2 against r²SCAN+rVV10": {"on_each_member's_sign": {"agree": 2, "disagree": 0}, "on_each_pair's_order": {"agree": 1, "disagree": 0}, "mean_difference": 0.03, "mean_absolute_difference_as_percent_of_the_mean_size": 7.3, "mean_absolute_difference_in_changes_between_members_as_percent_of_their_mean_size": 0.0}, "RPBE against r²SCAN+rVV10": {"on_each_member's_sign": {"agree": 2, "disagree": 0}, "on_each_pair's_order": {"agree": 0, "disagree": 0, "too_close_to_tell": 1}, "mean_difference": 0.09, "mean_absolute_difference_as_percent_of_the_mean_size": 22.0, "mean_absolute_difference_in_changes_between_members_as_percent_of_their_mean_size": 100.0}}}, {"quantity": "the desorption energy of the lowest adsorbed product found, in eV", "methods_and_checks": ["Plane-wave PAW DFT on slabs in the DFT code, with no zero-point terms. A learned potential proposed the structures, r²SCAN+rVV10 converged them, and any other method is a single point on those. This sort of step hasn't been checked against measurements. In a related check of 14 measured bonds of H, O, Cl and I atoms to metals, r²SCAN+rVV10 overbound by a mean 12% (28% in the four with a halogen), where RPBE erred by 5%. The methods' agreement is therefore also counted without them."], "members": [{"member": "F", "note": "Its own record lists a doubt.", "r²SCAN+rVV10": 6.35, "rev-vdW-DF2": 6.36, "RPBE": 5.01}, {"member": "Cl", "note": "Its own record lists a doubt.", "r²SCAN+rVV10": 6.92, "rev-vdW-DF2": 7.01, "RPBE": 5.41}], "agreement": {"margin": 0.03, "all methods but RPBE": {"on_each_member's_sign": {"agree": 2, "disagree": 0}, "on_each_pair's_order": {"agree": 1, "disagree": 0}}, "all methods": {"on_each_member's_sign": {"agree": 2, "disagree": 0}, "on_each_pair's_order": {"agree": 1, "disagree": 0}}, "rev-vdW-DF2 against r²SCAN+rVV10": {"on_each_member's_sign": {"agree": 2, "disagree": 0}, "on_each_pair's_order": {"agree": 1, "disagree": 0}, "mean_difference": 0.05, "mean_absolute_difference_as_percent_of_the_mean_size": 0.8, "mean_absolute_difference_in_changes_between_members_as_percent_of_their_mean_size": 14.0}, "RPBE against r²SCAN+rVV10": {"on_each_member's_sign": {"agree": 2, "disagree": 0}, "on_each_pair's_order": {"agree": 1, "disagree": 0}, "mean_difference": -1.42, "mean_absolute_difference_as_percent_of_the_mean_size": 21.5, "mean_absolute_difference_in_changes_between_members_as_percent_of_their_mean_size": 29.8}}}, {"quantity": "the reaction energy, to the product in the gas, in eV", "methods_and_checks": ["Plane-wave PAW DFT on slabs in the DFT code, with no zero-point terms. A learned potential proposed the structures, r²SCAN+rVV10 converged them, and any other method is a single point on those. This sort of step hasn't been checked against measurements. In a related check of 14 measured bonds of H, O, Cl and I atoms to metals, r²SCAN+rVV10 overbound by a mean 12% (28% in the four with a halogen), where RPBE erred by 5%. The methods' agreement is therefore also counted without them."], "members": [{"member": "F", "note": "Its own record lists a doubt.", "r²SCAN+rVV10": 5.96, "rev-vdW-DF2": 6.0, "RPBE": 4.69}, {"member": "Cl", "note": "Its own record lists a doubt.", "r²SCAN+rVV10": 6.49, "rev-vdW-DF2": 6.61, "RPBE": 5.09}], "agreement": {"margin": 0.03, "all methods but RPBE": {"on_each_member's_sign": {"agree": 2, "disagree": 0}, "on_each_pair's_order": {"agree": 1, "disagree": 0}}, "all methods": {"on_each_member's_sign": {"agree": 2, "disagree": 0}, "on_each_pair's_order": {"agree": 1, "disagree": 0}}, "rev-vdW-DF2 against r²SCAN+rVV10": {"on_each_member's_sign": {"agree": 2, "disagree": 0}, "on_each_pair's_order": {"agree": 1, "disagree": 0}, "mean_difference": 0.08, "mean_absolute_difference_as_percent_of_the_mean_size": 1.3, "mean_absolute_difference_in_changes_between_members_as_percent_of_their_mean_size": 15.1}, "RPBE against r²SCAN+rVV10": {"on_each_member's_sign": {"agree": 2, "disagree": 0}, "on_each_pair's_order": {"agree": 1, "disagree": 0}, "mean_difference": -1.33, "mean_absolute_difference_as_percent_of_the_mean_size": 21.4, "mean_absolute_difference_in_changes_between_members_as_percent_of_their_mean_size": 24.5}}}]}